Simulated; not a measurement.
{"formula": "Sr6InGa", "space_group": "I4/mmm", "property": "magnetic ground state among collinear orders", "method": {"name": "r²SCAN", "program": "dft", "known_error": "On metals with no moment on V to Ni or in an f shell in our tests, it told rightly whether a magnet has a net moment or is an antiferromagnet in 4 of 7, gave moments to 7 of 18 that have no magnetic order, and made weak magnets' moments several times too large. Its competing phases and elements may have used any of our builds. Put on one zero, their energies agreed within 0.13 meV per atom in nine of ten, but about one magnetic run in fifty ended in another state."}, "notes": ["The moments are spins alone, and a site's is that within a sphere whose radius is about 0.4 of its atom's shortest bond.", "A label such as Sr1 counts that element's sites, in the structure's order.", "The polarisation is averaged over about 0.1 eV.", "This is the lowest state found from five collinear starts."], "caution": "Some of these results are doubtful; see the notes after them.", "values": {"magnetic_order": "ferromagnetic", "kind_of_order_is_decided_in_this_method": false, "net_moment_μB_per_formula_unit": 0.54, "magnetisation_T": 0.018, "site_moments_μB": {"Sr1": 0.05, "Ga": -0.06}, "spin_polarisation_at_fermi_level_percent": 22}, "structure": {"cell": {"a": 5.758, "c": 20.965}, "sites": [["Sr", "4e", 0, 0, 0.2492], ["Sr", "8g", 0, 0.5, 0.0903], ["In", "2a", 0, 0, 0], ["Ga", "2b", 0, 0, 0.5]], "relaxed_in": "r²SCAN", "starting_structure": "a calculated one from the Alexandria database"}, "ground_state": {"method": "r²SCAN", "program": "dft", "energy_above_hull_meV_per_atom": 65}, "notes_on_the_results": {"notes": ["Its moments are too faint for the states to be ranked, so the kind of order isn't decided.", "DFT often gives a metal weak moments that the real one lacks, so this one's may not be real."]}}